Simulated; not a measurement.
{"formula": "Sr2(VO)3(SeO3)5", "space_group": "Pnma", "property": "the gap and the moments in a hybrid functional", "method": {"name": "a hybrid functional, starting from the crystal as relaxed in r²SCAN+U (U = 1 eV on V)", "program": "dft", "settings": {"hybrid": "r2SCAN0"}, "run_in": "r²SCAN0", "as_run": ["The DFT code calculated the crystal as relaxed in r²SCAN+U, with no atom moved and in its magnetic order, in r²SCAN0, which has 25% exact exchange at every range, with the rest of exchange and correlation from r²SCAN."], "in_general": "Bands and any moments are made self-consistent in the hybrid from the ground state's magnetic order, with atoms held and without spin–orbit coupling. The less a crystal screens, the more exact exchange it needs. In our tests against 125 nonmagnetic solids' measured gaps, HSE06 was mostly nearer where PBE0 gave under 5 eV, which averaged 0.5 too wide. PBE0 was nearer above. Beyond 6.5 eV both fell short. The DFT code gives the levels and the moments, and our own scripts find the band edges among them."}, "notes": ["The DFT code calculated the crystal as relaxed in r²SCAN+U, with no atom moved and in its magnetic order, in r²SCAN0, which has 25% exact exchange at every range, with the rest of exchange and correlation from r²SCAN."], "values": {"band_gap_by_r²SCAN0_in_eV": 5.25}, "structure": {"cell": {"a": 16.825, "b": 10.676, "c": 9.076}, "sites": [["Sr", "4c", 0.1906, 0.25, 0.1056], ["Sr", "4c", 0.2811, 0.25, 0.6421], ["V", "4c", 0.4781, 0.25, 0.5213], ["V", "8d", 0.1591, 0.5072, 0.4666], ["Se", "4c", 0.0615, 0.25, 0.5993], ["Se", "8d", 0.0476, 0.0193, 0.1816], ["Se", "8d", 0.1844, 0.5205, 0.8189], ["O", "4c", 0.0418, 0.25, 0.7785], ["O", "4c", 0.432, 0.25, 0.366], ["O", "8d", 0.0598, 0.1151, 0.0296], ["O", "8d", 0.086, 0.6028, 0.4551], ["O", "8d", 0.0913, 0.6151, 0.1174], ["O", "8d", 0.1231, 0.0855, 0.2795], ["O", "8d", 0.1311, 0.13, 0.5996], ["O", "8d", 0.2164, 0.5667, 0.646], ["O", "8d", 0.2395, 0.62, 0.9191], ["O", "8d", 0.248, 0.1052, 0.8581]], "relaxed_in": "r²SCAN+U (U = 1 eV on V)", "starting_structure": "a measured one from the Crystallography Open Database"}, "notes_on_the_results": {"notes": ["Band gap (r²SCAN0): 5.25 eV, direct, at Γ. The valence bands are as high at a point near k = (0, 0, 0.33), to within 0.01 eV. The conduction bands are as low at the zone-boundary point k = (0, 0.5, 0), to within 0.01 eV. r²SCAN+U's own gap is 2.42 eV, and direct. Here k is in the reciprocal axes of the conventional cell.", "Moments in r²SCAN0: V1 0.75 (0.72 before), V2 0.74 (0.71 before) μB, with a net moment of 0.00 μB per formula unit."]}, "run_times": {"this_calculation": ["r²SCAN0 single point with band energies (112 atoms, 4 k-points, bands at 2 k-points, spin-polarised): 8.2 min on 32 vCPUs (AMD EPYC)."]}}